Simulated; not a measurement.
{"formula": "BaAuF6", "space_group": "P-1", "property": "relaxed structure and formation energy", "method": {"name": "r²SCAN", "program": "our DFT code", "known_error": "On oxides and halides in our tests, it missed measured formation enthalpies by 0.07 eV per atom and volumes by 1% on average. Its competing phases and elements may have used any of our builds. Put on one zero, their energies agreed within 0.13 meV per atom in nine of ten, but about one magnetic run in fifty ended in another state."}, "notes": ["A learned potential took the relaxation's first steps, and DFT finished it. No distortion of lower symmetry was looked for, except any that an order of spins or orbitals brings, so the crystal may be unstable against one.", "The values with spin–orbit coupling rest on a further run, with no atom moved and the spins started along c. All the others leave it out. In our tests on six compounds, our DFT code and VASP differed by 0.01 eV per atom on average in the coupling's effect on the formation energy.", "The hull is built from a list of measured and predicted phases of these elements, in the same method. Most of those were relaxed by a learned potential and then loosely by DFT, which in a few left the potential's cell as it was.", "In our tests the cohesive energies of 22 transition metals missed by 0.4 eV per atom on average, and a compound carries its elements' errors in proportion.", "A label such as F1 counts that element's sites, in the structure's order.", "The formation energy is relative to bcc Ba, fcc Au and F₂ molecules.", "Our list of phases has no other structure of this formula, so none was compared.", "Its gap is called direct or indirect in the zone of the magnetic cell, which is twice as large as the crystal's primitive cell and folds its bands.", "r²SCAN can choose the wrong magnetic order, or give one to a crystal that really has none."], "caution": "Some of these results are doubtful; see the notes after them.", "structure": {"cell": {"a": 4.681, "b": 5.037, "c": 5.121, "alpha": 95.88, "beta": 98.38, "gamma": 98.03}, "sites": [["Ba", "1a", 0, 0, 0], ["Au", "1h", 0.5, 0.5, 0.5], ["F", "2i", 0.1543, 0.56, 0.2688], ["F", "2i", 0.269, 0.1654, 0.5564], ["F", "2i", 0.4367, 0.7462, 0.851]], "relaxed_in": "r²SCAN", "before_relaxation": {"source": "a calculated one from the Alexandria database", "space_group": "R-3", "cell": {"a": 5.601, "c": 16.177}, "sites": [["Ba", "3a", 0, 0, 0], ["Au", "3b", 0, 0, 0.5], ["F", "18f", 0.0184, 0.4046, 0.0914]]}}, "values": {"formation_energy_eV_per_atom": -2.314, "energy_above_hull_meV_per_atom": 22, "cohesive_energy_eV_per_atom": 3.66, "band_gap_eV": 1.24, "gap_is_direct": false, "least_direct_gap_eV": 1.29, "density_g_per_cm3": 6.34, "volume_Å3_per_atom": 14.67, "magnetic_order": "antiferromagnetic", "kind_of_order_is_decided_in_this_method": true, "net_moment_μB_per_formula_unit": 0.0, "formation_energy_with_spin_orbit_eV_per_atom": -2.338, "band_gap_with_spin_orbit_eV": 1.17, "dimensions_of_bonding": 3, "is_polar": false, "nearest_neighbours_Å": {"Au–F": 1.94, "Ba–F": 2.72}, "neighbours": {"Ba": "12 F at 2.72 to 2.95 Å [BaF₁₂ cuboctahedron]", "Au": "6 F (4 at 1.94 and 2 at 2.16 Å)", "F1": "1 Au at 1.94 Å and 2 Ba at 2.85 and 2.95 Å", "F2": "1 Au at 1.94 Å and 2 Ba at 2.89 and 2.93 Å", "F3": "1 Au at 2.16 Å and 2 Ba at 2.72 and 2.73 Å"}, "shortest_distances_of_other_pairs_Å": {"Ba–Au": 3.7}, "lowest_mixture_of_other_formulas": [{"formula": "BaAuF7", "space_group": "P-1", "share_of_atoms": 0.562, "formation_energy_eV_per_atom": -2.17, "structure_is_from": "our own calculations"}, {"formula": "BaAu2F8", "space_group": "I-4", "share_of_atoms": 0.344, "formation_energy_eV_per_atom": -2.105, "structure_is_from": "the Materials Project"}, {"formula": "BaF2", "space_group": "Fm-3m", "share_of_atoms": 0.094, "formation_energy_eV_per_atom": -4.183, "structure_is_from": "the Materials Project"}], "energy_above_that_mixture_meV_per_atom": 22}, "notes_on_the_results": {"notes": ["The crystal's relaxation began in space group R-3 with 8 atoms in the primitive cell, and didn't keep that symmetry.", "Through its 12 F, Ba shares faces with 2 Au, edges with 6 Ba, and corners with 6 Au. Through its 6 F, Au shares faces with 2 Ba, and corners with 6 Ba.", "The relaxed crystal is itself among the listed phases, one from OQMD.", "The starting structure's symmetry leaves electrons in a partly filled degenerate level, so strains that split it were tried too, and led to this state.", "Without a U, the gap in r²SCAN of a compound with moments on an open d shell can be several times too narrow."]}, "run_times": {"relaxation_and_ground_state": ["The learned potential PET-MAD, first guess at the structure, which DFT may not use (8 atoms): 11 s on 4 vCPUs (Intel Xeon).", "Our DFT code, r²SCAN single point, 7 runs (8 atoms): from 9 s (81 k-points, spin-polarised) to 29 s (168 k-points, spin-polarised, light settings) on 4 vCPUs (Intel Xeon), summing to 1.8 min.", "Our DFT code, r²SCAN single point, 15 runs (spin-polarised): from 6 s (8 atoms, 162 k-points, light settings) to 29 s (32 atoms, 64 k-points, light settings) on 16 vCPUs, summing to 3.2 min.", "Our DFT code, r²SCAN relaxation, 3 runs (8 atoms, spin-polarised): from 9 s (168 k-points, 2 steps) to 56 s (294 k-points, 23 steps) on 16 vCPUs (AMD EPYC), summing to 78 s.", "Our DFT code, r²SCAN single point with band energies, 4 runs (16 atoms, spin-polarised): from 8 s (32 k-points, bands at 15 k-points) to 51 s (168 k-points, bands at 142 k-points) on 16 vCPUs (AMD EPYC), summing to 1.8 min.", "Our DFT code, r²SCAN+SOC single point with band energies (16 atoms, 32 k-points, bands at 15 k-points): 16 s on 16 vCPUs (AMD EPYC).", "Together these used 1.9 vCPU-hours."]}}